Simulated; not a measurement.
{"formula": "CsAuI3", "space_group": "I4/mmm", "property": "electric field gradients and quadrupole couplings", "method": {"name": "r²SCAN+rVV10", "program": "dft", "known_error": "These runs use's own PAW data, which differ from the ground state's."}, "notes": ["The gradients are for atoms at rest. Vzz is the tensor's principal value of largest size. A coupling is the size of eQVzz/h, for the isotope's tabulated quadrupole moment Q (Stone, IAEA, INDC(NDS)-0833, 2021). A site's number counts its element's sites in the structure's order.", "Spin–orbit coupling is left out, which can move the gradients at and beside Au and I. In our tests it moved some heavy elements' by next to nothing, and Bi's in Bi₂Se₃ by over half."], "caution": "The crystal's structure or ground state is in some doubt; see the notes after the results.", "structure": {"cell": {"a": 8.216, "c": 11.992}, "sites": [["Cs", "4d", 0, 0.5, 0.25], ["Au", "2a", 0, 0, 0], ["Au", "2b", 0, 0, 0.5], ["I", "4e", 0, 0, 0.2183], ["I", "8h", 0.2689, 0.2689, 0]], "relaxed_in": "r²SCAN+rVV10", "starting_structure": "a measured one from the Crystallography Open Database"}, "values": {"sites": {"Cs": {"Vzz_1e21_V_per_m2": 0.22, "asymmetry": 0.0, "isotope": "133Cs", "quadrupole_coupling_size_MHz": 0.018, "highest_NQR_line_MHz": 0.004}, "Au1": {"Vzz_1e21_V_per_m2": -31.7, "asymmetry": 0.0, "Vzz_axis": "along c (towards a neighbouring I)", "isotope": "197Au", "quadrupole_coupling_size_MHz": 419, "highest_NQR_line_MHz": 210}, "Au2": {"Vzz_1e21_V_per_m2": 11.0, "asymmetry": 0.0, "Vzz_axis": "along c", "isotope": "197Au", "quadrupole_coupling_size_MHz": 146, "highest_NQR_line_MHz": 73.0}, "I1": {"Vzz_1e21_V_per_m2": 61.2, "asymmetry": 0.0, "isotope": "127I", "quadrupole_coupling_size_MHz": 1018, "highest_NQR_line_MHz": 305}, "I2": {"Vzz_1e21_V_per_m2": 83.3, "asymmetry": 0.06, "isotope": "127I", "quadrupole_coupling_size_MHz": 1385, "highest_NQR_line_MHz": 415}}}, "ground_state": {"method": "r²SCAN+rVV10", "program": "dft", "energy_above_hull_meV_per_atom": 0, "magnetic_order": "none"}, "notes_on_the_results": {"notes": ["By Löwdin's projections in the DFT code, Au1's d orbitals hold 9.69 electrons, and dxy + dx²−y² − (dxz + dyz)/2 − dz² is +0.15, with z along the axis of Vzz; Au2's d orbitals hold 9.57 electrons, and dxy + dx²−y² − (dxz + dyz)/2 − dz² is −0.31, with z along the axis of Vzz. These counts move charge from anions to cations, so they compare only between sites with like neighbours, and to about 0.03 electron. A positive imbalance makes Vzz more positive, but uneven p orbitals, which aren't counted, often outweigh it.", "The gradient at Au1 and Au2 is less sure than the known error says. Those of linear gold(I) were 11 to 38% too small, and those of square-planar gold(III) up to 1.9 mm/s off, most of all where the measured one is near zero.", "The remaining notes are on the crystal's structure and ground state.", "Only estimates put some other structures of this formula higher, so one may still be lower. They rest partly on a stored DFT result in the DFT code's r²SCAN, shifted by a fit to the scale of the DFT code's r²SCAN+rVV10, and partly on a structure that a learned potential relaxed, and DFT didn't.", "In our tests on compounds of Rh, Ir, Pd, Pt or Au with oxygen or a halogen, so narrow a gap in r²SCAN+rVV10 was typically 45 to 65% narrower than HSE06's, which may itself be too wide."]}, "run_times": {"this_property": ["r²SCAN+rVV10 single point with electric field gradients (10 atoms, 5×5×5 k-mesh): 58 s on 4 vCPUs (Intel Xeon).", "r²SCAN+rVV10 single point (10 atoms, 5×5×5 k-mesh): 37 s on 4 vCPUs (AMD EPYC).", "Together these used 6.3 vCPU-minutes."]}}